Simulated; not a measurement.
{"formula": "PTeSe3", "space_group": "P2_1/c", "property": "lattice thermal conductivity", "of": {"temperature_K": 600}, "method": {"name": "the phonons' Boltzmann equation by relaxation times, with three-phonon and isotope scattering, and wave-like tunnelling between branches, on forces from r²SCAN+rVV10", "program": "The DFT code and phono3py 4.13, with our own scripts for the force constants", "known_error": "In our tests near 300 K, some in PBEsol, crystals that were too anharmonic for this method or had imaginary modes came out at 0.3 to 4 times the measured value."}, "notes": ["The crystal is taken as perfectly ordered, and any mixing of its elements on one kind of site, as in a solid solution, would usually lower the conductivity, and greatly if their masses differ widely.", "The values leave out spin–orbit coupling.", "The remaining notes are on the crystal's structure and ground state.", "Without spin–orbit coupling, a narrow gap in r²SCAN+rVV10 of a compound of Sb, Te, Hg or Tl can be too wide as well as too narrow."], "caution": "Some of these results are doubtful; see the notes after them.", "values": {"conductivity_W_per_m_K": null}, "structure": {"cell": {"a": 6.456, "b": 10.351, "c": 10.313, "beta": 121.79}, "sites": [["P", "4e", 0.0492, 0.081, 0.4502], ["Te", "4e", 0.2083, 0.1362, 0.1725], ["Se", "4e", 0.0915, 0.5013, 0.2862], ["Se", "4e", 0.1682, 0.7507, 0.0547], ["Se", "4e", 0.429, 0.1235, 0.5968]], "relaxed_in": "r²SCAN+rVV10", "starting_structure": "a calculated one from the Alexandria database"}, "ground_state": {"method": "r²SCAN+rVV10", "program": "dft", "energy_above_hull_meV_per_atom": 65, "magnetic_order": "none"}, "notes_on_the_results": {"notes": ["The conductivity isn't settled, since the fitted force constants give an imaginary phonon, of 3i cm⁻¹, which may be the fit's error or a real instability.", "With the imaginary modes simply left out, phono3py gives 0.26 W/(m K) at 600 K, as a mean over directions, with principal values from 0.23 to 0.29. That is by relaxation times and tunnelling, and without four-phonon scattering. It may be far off, and counts as no value. In our test in DFT, five real crystals with modes of up to 110i cm⁻¹ came out at 0.3 to 1.9 times their measured conductivities.", "In its harmonic spectrum, by frozen waves, a mode at Γ or on the zone's boundary is too soft, beside the calculation's noise, to be sure of its frequency or that it's real."]}, "run_times": {"this_property": ["Drawing of randomly displaced supercells: 1 s on 4 vCPUs (AMD EPYC).", "r²SCAN+rVV10 single point, 74 runs: from 11 s (80 atoms, 4 k-points) to 2.4 min (100 atoms, 9 k-points) on 16 vCPUs, summing to 54 min.", "r²SCAN DFPT permittivity and Born charges with their ground state (20 atoms, 45 k-points, further k-points of its own for the field's response): 4.1 min on 16 vCPUs (Intel Xeon).", "phono3py and FourPhonon, phonon Boltzmann transport with three-phonon scattering and randomly sampled four-phonon processes, after a fit of force constants to given forces, unfinished (20 atoms, 315 three-phonon q-points): 2.1 min on 16 vCPUs (AMD EPYC).", "phono3py, phonon Boltzmann transport by relaxation times with three-phonon scattering, after a fit of force constants to given forces (20 atoms, 315 q-points): 3.9 min on 16 vCPUs (AMD EPYC).", "Together these used 17 vCPU-hours."]}}